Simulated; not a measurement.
{"formula": "MnSbS2Cl", "space_group": "Pnma", "property": "electric field gradients and quadrupole couplings", "method": {"name": "r²SCAN+rVV10", "program": "dft", "known_error": "In our tests on 74 crystals, none a known magnet or with a U, 83 quadrupole couplings lay typically 10% from the measured ones, but small ones can be far off, and in four salts with nearly degenerate d orbitals Fe's Mössbauer splittings were mostly 1.6 to 3 times too large."}, "notes": ["The gradients are for atoms at rest. Vzz is the tensor's principal value of largest size. A coupling is the size of eQVzz/h, for the isotope's tabulated quadrupole moment Q (Stone, IAEA, INDC(NDS)-0833, 2021). A site's number counts its element's sites in the structure's order.", "Spin–orbit coupling is left out, which can move the gradients at and beside Sb. In our tests it moved some heavy elements' by next to nothing, and Bi's in Bi₂Se₃ by over half.", "The gradients are those of the magnetic state, whose order, uneven filling of the orbitals or slight distortion can give a site a gradient or an asymmetry that the structure's symmetry forbids. Where it makes a site's atoms differ, the largest is given. An NQR line leaves out the hyperfine field of that order, which would split it.", "The remaining notes are on the crystal's structure and ground state.", "Without a U, the gap in r²SCAN+rVV10 of a compound with moments on an open d shell can be several times too narrow.", "r²SCAN+rVV10 can choose the wrong magnetic order, or give one to a crystal that really has none."], "caution": "Some of these results are doubtful; see the notes after them.", "structure": {"cell": {"a": 9.403, "b": 3.805, "c": 12.167}, "sites": [["Mn", "4c", 0.0004, 0.25, 0.2352], ["Sb", "4c", 0.3089, 0.25, 0.9638], ["S", "4c", 0.0522, 0.25, 0.6152], ["S", "4c", 0.2442, 0.25, 0.3227], ["Cl", "4c", 0.439, 0.25, 0.6124]], "relaxed_in": "r²SCAN+rVV10", "starting_structure": "a calculated one from the Materials Project"}, "values": {"sites": {"Mn": {"Vzz_1e21_V_per_m2": -2.04, "asymmetry": 0.82, "isotope": "55Mn", "quadrupole_coupling_size_MHz": 16.3, "highest_NQR_line_MHz": 4.43}, "Sb": {"Vzz_1e21_V_per_m2": -20.8, "asymmetry": 0.09, "isotope": "121Sb", "quadrupole_coupling_size_MHz": 273, "highest_NQR_line_MHz": 81.6}, "S1": {"Vzz_1e21_V_per_m2": 8.59, "asymmetry": 0.26, "isotope": "33S", "quadrupole_coupling_size_MHz": 14.4, "highest_NQR_line_MHz": 7.29}, "S2": {"Vzz_1e21_V_per_m2": -7.81, "asymmetry": 0.2, "isotope": "33S", "quadrupole_coupling_size_MHz": 13.1, "highest_NQR_line_MHz": 6.6}, "Cl": {"Vzz_1e21_V_per_m2": -6.04, "asymmetry": 0.53, "Vzz_axis": "at 82° to its shortest bond (to Mn)", "isotope": "35Cl", "quadrupole_coupling_size_MHz": 11.9, "highest_NQR_line_MHz": 6.24}}}, "ground_state": {"method": "r²SCAN+rVV10", "program": "dft", "energy_above_hull_meV_per_atom": 0, "magnetic_order": "antiferromagnetic"}, "notes_on_the_results": {"notes": ["By Löwdin's projections, Cl's p orbital along the axis of Vzz holds 1.93 electrons, and the two across it 1.84 each on average. These counts move charge from anions to cations, so they compare only between sites with like neighbours, and to about 0.03 electron. In our tests an imbalance of under 0.2 electron followed the gradient poorly.", "Where the asymmetry is near 1, Vzz's sign and axis say little."]}, "run_times": {"this_property": ["r²SCAN+rVV10 single point with electric field gradients (40 atoms, 54 k-points, spin-polarised): 60 s on 16 vCPUs (AMD EPYC).", "r²SCAN+rVV10 single point (40 atoms, 54 k-points, spin-polarised): 85 s on 16 vCPUs (AMD EPYC).", "Together these used 39 vCPU-minutes."]}}